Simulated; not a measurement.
{"formula": "BaAu", "space_group": "Pnma", "property": "optical response and colour of a metal", "method": {"name": "r²SCAN", "program": "dft", "known_error": "In our tests on 21 metals, its reflectance near 633 nm missed the measured one by 4 percentage points in the median, but by 19 to 28 in copper, TiN and AuAl₂, and in an earlier test by 38 in VN."}, "notes": ["The spectrum is that of independent particles, without local fields or spin–orbit coupling. The free electrons' damping isn't calculated, but taken as 0.1 eV. The transitions between bands are smeared by 0.1 eV, and their lifetimes, which would smooth peaks and dips, are left out.", "A reflectance is a flat surface's at normal incidence, and the colour is that of its mirror reflection in daylight. They and ε are means over polarisations. The film is free-standing and has that mean ε, and the sunlight is AM1.5G. The sphere is far smaller than the wavelength, and a value for a range is a mean over photon energy. The dip is the lowest clear local minimum from 390 to 750 nm, and its place is only rough.", "r²SCAN puts the filled d bands of Au too high, so any transitions from them begin too low, in a true metal by some tenths of an eV.", "The lowest plasmon is taken as the first energy at which ε₁ rises through zero with an ε₂ under 2, or under 5 if that zero is sharp. The strongest peak of energy loss can lie far higher."], "structure": {"cell": {"a": 8.365, "b": 5.001, "c": 6.403}, "sites": [["Ba", "4c", 0.1857, 0.25, 0.1401], ["Au", "4c", 0.038, 0.25, 0.6378]], "relaxed_in": "r²SCAN", "starting_structure": "a measured one from the Crystallography Open Database"}, "values": {"unscreened_plasma_energy_of_free_electrons_eV": 2.89, "least_unscreened_plasma_energy_over_polarisations_eV": 2.67, "polarisation_of_plasmon_and_onset": "along b", "lowest_plasmon_eV": 7.33, "interband_onset_eV": null, "reflectance_percent": {"450 nm": 25, "550 nm": 47, "633 nm": 52, "650 nm": 54}, "permittivity_at_633_nm": {"ε1": -3.8, "ε2": 7.5}, "dip_in_reflectance": {"wavelength_nm": 450, "reflectance_percent": 25}, "interband_ε2": {"0.5 eV": 48, "0.75 eV": 36, "1 eV": 29, "1.25 eV": 20, "1.5 eV": 12, "2 eV": 7.2, "3 eV": 5.5, "5 eV": 5.3}, "plasmonic_quality_−ε1/ε2_at_633_nm": 0.51, "colour_CIELAB": {"L*": 73, "a*": -1, "b*": 25, "C*": 25}, "sunlight_absorbed_by_an_opaque_piece_percent": 47, "daylight_through_a_10_nm_film_percent": 55, "width_of_hyperbolic_range_eV": 0.0, "absorption_of_a_small_sphere_in_water_um2_per_um3": {"400 to 700 nm": 33, "700 to 1350 nm": 8.6}, "mean_interband_ε2_from_800_to_2500_nm": 28}, "ground_state": {"method": "r²SCAN", "program": "dft", "energy_above_hull_meV_per_atom": 0, "magnetic_order": "none"}, "notes_on_the_results": {"notes": ["The free electrons' plasma energy is 2.89 eV (2.7 along a, 3.3 along b and 2.7 along c). The plasmon is given for light polarised along b, where the crystal conducts best. That polarisation's ε₁ first rises through zero at 2.45 eV, but with an ε₂ of 5.5 that is too damped to count as a plasmon. The lowest zero that is sharp, or has little loss, is the plasmon at 7.33 eV. By axis, the lowest plasmons are: 7.53 eV (a zero at 2.62 eV is too damped) along a, 7.33 eV (a zero at 2.45 eV is too damped) along b and 7.19 eV (a zero at 0.63 eV is too damped) along c.", "Up to 8 eV, the mean ε₂ of the transitions between bands has local peaks of 6.9 at 3.4 eV and 6.3 at 4.7 eV. For light polarised along b, the ε₂ of the transitions between bands is already over 1 at 0.3 eV, the lowest energy that is looked at, so no onset is given. A clear window, in which it stays under 1 just above the plasmon, is looked for only where the plasmon lies under 5 eV.", "At 633 nm, depending on the polarisation, it reflects 56% along a, 50% along b and 50% along c, a contrast of 7 points by the unrounded values.", "Between 0.5 and 5 eV, a small sphere of it in water absorbs with its most prominent peak at 2.40 eV, where its cross-section for each volume is 49 μm² per μm³ and ε is −2.4 + 3.3i for the polarisation that absorbs most. By 5 eV that cross-section has risen further, to 76. The sphere's plasmon needs ε₁ near −3.5 and a small ε₂.", "From 4.59 eV to 5.64 eV, ε₁ is negative for one polarisation and positive for another, and that is the widest of several such stretches. But to count as hyperbolic it has to be larger in size than ε₂ in both, and no such range is 0.05 eV wide. Within that stretch it comes nearest at 4.81 eV, where ε is 1.3 + 7.2i along a, −1.1 + 6.0i along b and 0.57 + 5.8i along c."]}, "run_times": {"this_property": ["r²SCAN single point with independent-particle optics (8 atoms, 224 k-points, 92 empty bands): 29 min on 4 vCPUs (AMD EPYC)."]}}